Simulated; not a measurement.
{"formula": "ZnAl2Te4", "space_group": "I-4", "property": "point defect", "of": {"defect": "Te vacancy"}, "method": {"name": "HSE06 supercell at one k-point, with the atoms held where r²SCAN+rVV10 left them after a search in PBEsol, and corrected for its size", "program": "VASP 6.6.1, with our DFT code for the band gap and the permittivities, and pydefect 0.10.1 for the correction", "known_error": "Seven anion vacancies' levels were 0.5 eV from measured ones on average."}, "notes": ["Charges from +2 to −2 were calculated, in a supercell of 56 atoms whose images lie 12.0 Å apart. There, at one mean-value k-point, away from Γ, VASP relaxed 14 defect structures with PBEsol, and then, with r²SCAN+rVV10, the best at each charge that the defect held. A relaxation stops, often at its first step in the second functional, once it is predicted to gain under 4 meV more in the first or 8 meV in the second, and that gain is counted. One that runs out of steps may have up to 50 meV left. The size correction (after Kumagai and Oba) uses a static permittivity of 9.6 to 9.8 by axis.", "Only the nearest neighbours are listed, so longer bonds may be left out.", "The remaining notes are on the crystal's structure and ground state.", "The gap in r²SCAN+rVV10 is typically 20 to 30% too narrow, by our tests.", "With spin–orbit coupling a gap in r²SCAN+rVV10 is usually too narrow, so it needn't be nearer the real one than the gap without."], "caution": "Some of these results are doubtful; see the notes after them.", "structure": {"cell": {"a": 6, "c": 11.829}, "sites": [["Zn", "2a", 0, 0, 0], ["Al", "2b", 0, 0, 0.5], ["Al", "2c", 0, 0.5, 0.25], ["Te", "8g", 0.2349, 0.2617, 0.6328]], "relaxed_in": "r²SCAN+rVV10", "starting_structure": "a calculated one from the Materials Project"}, "values": {"host_band_gap_eV": 2.44, "stable_charges": [2, 0, -2], "transition_levels": [{"charges": "+2/0", "above_valence_band_eV": 0.66, "below_conduction_band_eV": 1.78}, {"charges": "0/-2", "above_valence_band_eV": 1.73, "below_conduction_band_eV": 0.71}]}, "ground_state": {"method": "r²SCAN+rVV10", "program": "our DFT code", "energy_above_hull_meV_per_atom": 0, "magnetic_order": "none"}, "notes_on_the_results": {"notes": ["VASP then ran HSE06 on five of the defect's structures and on the perfect cell, with the atoms held. Those are the states that were stable in r²SCAN or might become so, and the hybrid hasn't tested any other charge. The valence-band top is the perfect cell's highest level, moved by r²SCAN's step from its k-point to the true top, and the gap of 2.4 eV is HSE06's by our DFT code. These values leave out spin–orbit coupling, which narrows the ground state's gap by 0.27 eV.", "As the Fermi level rises through the gap, the defect's charge goes from +2 to 0, then −2. (+2/0) lies 0.66 eV above the valence-band top and 1.78 eV below the conduction-band bottom. It takes more than one electron at once (negative U), and there the charge +1 lies 0.74 eV higher. (0/−2) lies 1.73 eV above the valence-band top and 0.71 eV below the conduction-band bottom. It takes more than one electron at once (negative U), and there the charge −1 lies 0.16 eV higher.", "Counting from the valence-band top, the study from r²SCAN+rVV10's energies, in the same gap, has (+2/0) at 0.56 eV; (0/−2) at 1.66 eV.", "At a charge of +2, its 2 nearest Al (at first 2.63 Å away) move about 0.7 Å outwards, and its nearest Zn (at first 2.65 Å away) moves about 0.65 Å outwards. At a charge of 0, its 2 nearest Al (at first 2.63 Å away) move about 0.5 Å inwards, and its nearest Zn (at first 2.65 Å away) moves about 0.65 Å outwards. At a charge of −2, one Zn atom nearby moves 2.3 Å, into the empty site, and then has 2 Al at 2.46 Å.", "HSE06 often makes so wide a gap too narrow, by a few tenths of an eV or, in the widest, by over 2 eV, so levels may lie further from one edge or both than is given, and one just inside the true gap may be missed."]}, "run_times": {"this_property": ["Our DFT code, r²SCAN single point, 2 runs (7 atoms): 8 s (4×4×4 k-mesh) and 13 s (200 k-points) on 4 vCPUs (AMD EPYC).", "Our DFT code, r²SCAN single point with band energies, 3 runs (7 atoms): from 8 s (5×5×5 k-mesh, bands at 4 k-points) to 15 s (4×4×4 k-mesh, bands at 62 k-points) on 4 vCPUs (AMD EPYC), summing to 37 s.", "Our DFT code, HSE06 single point with band energies (7 atoms, 4×4×4 k-mesh, bands at 2 k-points): 48 s on 16 vCPUs (AMD EPYC).", "Our DFT code, r²SCAN DFPT Γ-point phonons, permittivity and Born charges with their ground state (7 atoms, 75 k-points, 7×7×7 k-mesh for the density and further k-points of its own for the field's response): 44 s on 16 vCPUs (AMD EPYC).", "pydefect, finite-size charge corrections, 18 runs: 2 to 3 s each on 4 vCPUs, summing to 43 s.", "Its runs, timed or not, include those on the perfect crystal, and the semilocal search for the defect's structures."]}}